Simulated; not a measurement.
{"formula": "C14H17IO3", "space_group": "P-1", "property": "effective masses", "method": {"name": "r²SCAN+rVV10 without spin–orbit coupling or phonons, as the bare bands' conductivity masses, averaged over each edge's carriers at 300 K", "program": "The DFT code and BoltzTraP2 26.3.1"}, "notes": ["A carrier's mass is the harmonic mean over directions.", "The distance to the next band is the least at one k-point, among the states within 0.1 eV of the edge.", "A density-of-states mass gives the effective density of states at 300 K, and can lie under the conductivity mass where a band isn't parabolic.", "Spin–orbit coupling on its heavy atoms can change the masses markedly.", "Values are capped at 50 mₑ. A heavier mass is only rough, and the interpolation's noise can make it far too light.", "Coordinates of k are in the reciprocal axes of the conventional cell.", "The remaining notes are on the crystal's structure and ground state.", "In a crystal of molecules, the gap in r²SCAN+rVV10 was typically 35 to 45% narrower than by G₀W₀ in our tests."], "structure": {"cell": {"a": 8.299, "b": 8.906, "c": 10.373, "alpha": 77.6, "beta": 65.44, "gamma": 82.75}, "sites": [["C", "2i", 0.0001, 0.1862, 0.3795], ["C", "2i", 0.0667, 0.2687, 0.7981], ["C", "2i", 0.0867, 0.3434, 0.6605], ["C", "2i", 0.1471, 0.3137, 0.1227], ["C", "2i", 0.1599, 0.1307, 0.8188], ["C", "2i", 0.1796, 0.2142, 0.2503], ["C", "2i", 0.2029, 0.2792, 0.5423], ["C", "2i", 0.2549, 0.0558, 0.2132], ["C", "2i", 0.2738, 0.0681, 0.6993], ["C", "2i", 0.2972, 0.1416, 0.5604], ["C", "2i", 0.3027, 0.294, 0.2885], ["C", "2i", 0.3649, 0.814, 0.2933], ["C", "2i", 0.4191, 0.7328, 0.9349], ["C", "2i", 0.4741, 0.3172, 0.2057], ["H", "2i", 0.0228, 0.6811, 0.1097], ["H", "2i", 0.0162, 0.1227, 0.4757], ["H", "2i", 0.0124, 0.449, 0.6425], ["H", "2i", 0.0813, 0.8793, 0.6466], ["H", "2i", 0.07, 0.7044, 0.5973], ["H", "2i", 0.0507, 0.2606, 0.1021], ["H", "2i", 0.093, 0.4269, 0.1483], ["H", "2i", 0.1463, 0.0745, 0.9261], ["H", "2i", 0.2678, 0.3282, 0.0246], ["H", "2i", 0.2622, 0.7542, 0.2871], ["H", "2i", 0.2981, 0.7971, 0.9348], ["H", "2i", 0.3477, 0.9608, 0.7132], ["H", "2i", 0.3845, 0.0917, 0.4677], ["H", "2i", 0.3935, 0.7603, 0.3863], ["H", "2i", 0.3784, 0.633, 0.0222], ["H", "2i", 0.4851, 0.8157, 0.1949], ["H", "2i", 0.4912, 0.8066, 0.9618], ["O", "2i", 0.2182, 0.3616, 0.4093], ["O", "2i", 0.2626, 0.0104, 0.1088], ["O", "2i", 0.3035, 0.9693, 0.3144], ["I", "2i", 0.3833, 0.5597, 0.7259]], "relaxed_in": "r²SCAN+rVV10", "starting_structure": "a measured one from the Crystallography Open Database"}, "values": {"electron_mass_mₑ": 12, "electron_masses_by_direction_mₑ": {"at 15° from [110]": 7.6, "at 23° from [1−10]": 12, "at 12° from the normal to the ab plane": 24}, "electron_density_of_states_mass_mₑ": 10, "effective_density_of_conduction_states_at_300_K_per_cm3": 8.1e+20, "conduction_bottom_at": "near k = (0.47, 0.26, 0.22)", "distance_to_the_next_conduction_band_eV": 0.0, "hole_mass_mₑ": 15, "hole_masses_by_direction_mₑ": {"at 25° from a": 7.6, "at 9° from [01−1]": 19, "at 6° from [1−1−1]": "over 50"}, "hole_density_of_states_mass_mₑ": 11, "effective_density_of_valence_states_at_300_K_per_cm3": 9.2e+20, "valence_top_at": "zone-boundary point k = (0.5, 0.5, 0.5)", "distance_to_the_next_valence_band_eV": 0.01}, "ground_state": {"method": "r²SCAN+rVV10", "program": "dft", "energy_above_hull_meV_per_atom": 197, "magnetic_order": "none"}, "notes_on_the_results": {"notes": ["The valence band comes within 0.02 eV of its top at a point near k = (0.47, 0.26, 0.22) too.", "Holes, whose edge lies at the zone-boundary point k = (0.5, 0.5, 0.5): 7.63 mₑ at 25° from a, 19.2 at 9° from [01−1] and 75 at 6° from [1−1−1], with a harmonic mean of 15.3. Their band comes within 0.02 eV of that edge at a point near k = (0.47, 0.26, 0.22), where the gap counts as direct. Their density-of-states mass, with all bands and valleys, is 11.0 mₑ. At the edge's own wavevector, the next band lies 0.09 eV lower. Among the states within 0.1 eV of the edge, that vertical distance falls to about 0.01 eV."], "on_the_method": {"known_error": "We have no test on crystals of molecules or on bands as narrow as its electrons' and holes', whose masses depend strongly on the functional, and whose real carriers often hop as small polarons."}}, "run_times": {"this_property": ["r²SCAN+rVV10 single point with band energies, 6 runs (70 atoms, 18 k-points): from 12 s (bands at 2 k-points) to 94 s (bands at 320 k-points) on 16 vCPUs, summing to 5.0 min.", "BoltzTraP2, band interpolation and Boltzmann transport (70 atoms, 8 bands, 319 irreducible k-points): 5 s on 4 vCPUs (AMD EPYC).", "Together these used 81 vCPU-minutes."]}}